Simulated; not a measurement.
{"formula": "ScHf2AgN", "space_group": "P4/mmm", "property": "Bader charges", "method": {"name": "r²SCAN, with Bader's analysis of the density", "program": "our DFT code", "known_error": "In our tests on over 100 crystals, our DFT code's and VASP's mean charges of an element differed by 0.01 e in the median, and by about 0.3 e at most, in perchlorates, where our DFT code's match a calculation with all the electrons."}, "notes": ["A Bader charge is not an oxidation state: in a salt it's usually smaller, and in an alloy it also counts how the atoms share the space.", "Our own script averages the atoms' charges, and gives any maximum of the density on a bond between two like atoms of a non-metal or metalloid to those atoms.", "Electrons between the atoms, as in an electride, count as an atom's unless the density has a maximum there.", "The values leave out spin–orbit coupling."], "values": {"mean_charges_e": {"Sc": 1.51, "Hf": 1.37, "Ag": -2.11, "N": -2.12}, "mean_basin_volumes_Å3": {"Sc": 11.1, "Hf": 16.1, "Ag": 29.4, "N": 12.5}}, "structure": {"cell": {"a": 4.402, "c": 4.397}, "sites": [["Sc", "1a", 0, 0, 0], ["Hf", "2e", 0, 0.5, 0.5], ["Ag", "1c", 0.5, 0.5, 0], ["N", "1b", 0, 0, 0.5]], "relaxed_in": "r²SCAN", "starting_structure": "a calculated one from the Alexandria database"}, "ground_state": {"method": "r²SCAN", "program": "our DFT code", "energy_above_hull_meV_per_atom": 98, "magnetic_order": "none"}, "run_times": {"this_property": ["Our DFT code, r²SCAN single point with Bader charges (5 atoms, 1,008 k-points): 26 s on 4 vCPUs (Intel Xeon)."]}}